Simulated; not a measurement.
{"formula": "Zr3Ta2Ge3", "space_group": "P6_3/mcm", "property": "optical response and colour of a metal", "method": {"name": "r²SCAN", "program": "dft", "known_error": "In our tests on 21 metals, its reflectance near 633 nm missed the measured one by 4 percentage points in the median, but by 19 to 28 in copper, TiN and AuAl₂, and in an earlier test by 38 in VN."}, "notes": ["The spectrum is that of independent particles, without local fields or spin–orbit coupling. The free electrons' damping isn't calculated, but taken as 0.1 eV. The transitions between bands are smeared by 0.1 eV, and their lifetimes, which would smooth peaks and dips, are left out.", "A reflectance is a flat surface's at normal incidence, and the colour is that of its mirror reflection in daylight. They and ε are means over polarisations. The film is free-standing and has that mean ε, and the sunlight is AM1.5G. The sphere is far smaller than the wavelength, and a value for a range is a mean over photon energy.", "The lowest plasmon is taken as the first energy at which ε₁ rises through zero with an ε₂ under 2, or under 5 if that zero is sharp. The strongest peak of energy loss can lie far higher. Over 8 eV ε₁ often grazes zero, so the plasmon can be many eV wide, and another zero could have counted. Its energy hasn't been tested against measurement."], "values": {"unscreened_plasma_energy_of_free_electrons_eV": 2.75, "least_unscreened_plasma_energy_over_polarisations_eV": 2.02, "polarisation_of_plasmon_and_onset": "along c", "lowest_plasmon_eV": 18.96, "interband_onset_eV": null, "reflectance_percent": {"450 nm": 49, "550 nm": 53, "633 nm": 55, "650 nm": 55}, "permittivity_at_633_nm": {"ε1": 3.8, "ε2": 24}, "interband_ε2": {"0.5 eV": 49, "0.75 eV": 35, "1 eV": 24, "1.25 eV": 28, "1.5 eV": 27, "2 eV": 24, "3 eV": 14, "5 eV": 11}, "colour_CIELAB": {"L*": 78, "a*": 0, "b*": 3, "C*": 3}, "sunlight_absorbed_by_an_opaque_piece_percent": 46, "daylight_through_a_10_nm_film_percent": 21, "width_of_hyperbolic_range_eV": 0.0, "absorption_of_a_small_sphere_in_water_um2_per_um3": {"400 to 700 nm": 13, "700 to 1350 nm": 4.3}, "mean_interband_ε2_from_800_to_2500_nm": 31}, "structure": {"cell": {"a": 7.924, "c": 5.437}, "sites": [["Zr", "6g", 0.2568, 0, 0.25], ["Ta", "4d", "1/3", "2/3", 0], ["Ge", "6g", 0.6089, 0, 0.25]], "relaxed_in": "r²SCAN", "starting_structure": "a calculated one from the Alexandria database"}, "ground_state": {"method": "r²SCAN", "program": "dft", "energy_above_hull_meV_per_atom": 33, "magnetic_order": "none"}, "notes_on_the_results": {"notes": ["The free electrons' plasma energy is 2.75 eV (2.0 across c and 3.8 along c). The plasmon is given for light polarised along c, where the crystal conducts best. That polarisation's ε₁ first rises through zero at 1.07 eV, but with an ε₂ of 25 that is too damped to count as a plasmon. The lowest zero that is sharp, or has little loss, is the plasmon at 18.96 eV.", "For light polarised along c, the ε₂ of the transitions between bands is already over 1 at 0.3 eV, the lowest energy that is looked at, so no onset is given. A clear window, in which it stays under 1 just above the plasmon, is looked for only where the plasmon lies under 5 eV.", "The absorption of a small sphere of it in water has no strong, clear peak between 0.5 and 5 eV, but rises to 37 μm² per μm³ by 5 eV. The sphere's plasmon needs ε₁ near −3.5 and a small ε₂.", "From 5.35 eV to 6.52 eV, ε₁ is negative for one polarisation and positive for another, and that is the widest of several such stretches. But to count as hyperbolic it has to be larger in size than ε₂ in both, and no such range is 0.05 eV wide. Within that stretch it comes nearest at 5.51 eV, where ε is 1.6 + 12i across c and −1.8 + 12i along c."]}, "run_times": {"this_property": ["r²SCAN single point with independent-particle optics (16 atoms, 288 k-points, 242 bands, k·p interpolation between the k-points): 3.6 min on 4 vCPUs (AMD EPYC)."]}}